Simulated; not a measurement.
{"formula": "MgO", "space_group": "Fm-3m", "property": "the electronic and static permittivities, Born charges and optical vibrations at Γ", "method": {"name": "the dielectric response, starting from the crystal as relaxed in r²SCAN", "program": "our DFT code", "run_in": "r²SCAN", "as_run": ["Our DFT code calculated the response to a field and the vibrations at Γ by perturbation theory in r²SCAN, for the relaxed crystal."], "by_quantity": ["birefringence: r²SCAN, of the electrons alone, at long wavelengths; in size", "refractive index: r²SCAN, of the electrons alone, at long wavelengths"], "in_general": "Perturbation theory gives the electronic permittivity and, except in most magnets, the Born charges. Where it can't take the ground state's functional, another stands in. Harmonic vibrations give the ions' part. Against measurements, r²SCAN's electronic permittivity was typically 5% off (HSE06's 2%), at worst 31% high or 66% low, and the top frequency 3%. Across 120 crystals, r²SCAN's static permittivity was typically 4% off below 20, and 21% above. Our DFT code gives the electrons' response and force constants. A repeat uses VASP. Our own scripts take slopes where runs give only forces or Berry phases, impose symmetry and sum rules, find the modes, and apply Gonze and Lee's formulas."}, "notes": ["Our DFT code calculated the response to a field and the vibrations at Γ by perturbation theory in r²SCAN, for the relaxed crystal."], "values": {"electronic_permittivity": 3.0, "static_permittivity": 9.8, "refractive_index": 1.731, "birefringence": 0, "lowest_optical_vibration_at_Γ_in_cm⁻¹": 399, "highest_vibration_at_Γ_without_the_longitudinal_shift_in_cm⁻¹": 399, "highest_vibration_at_Γ_with_the_longitudinal_shift_in_cm⁻¹": 719}, "structure": {"cell": {"a": 4.204}, "sites": [["Mg", "4a", 0, 0, 0], ["O", "4b", 0.5, 0.5, 0.5]], "relaxed_in": "r²SCAN", "starting_structure": "a measured one from the Crystallography Open Database"}, "notes_on_the_results": {"notes": ["Electronic permittivity ε∞, with the ions held: 3.00. Well below the gap and above the vibrations, the mean gives a refractive index of 1.731.", "Born charges in e, as means over directions: Mg +1.98, O −1.98.", "Static permittivity, with the ions free and the cell held: 9.76. The ions' part comes from the vibration at 399 cm⁻¹, whose kinetic energy is 60% O and 40% Mg.", "Optical vibrations at Γ, without the longitudinal shift, in cm⁻¹: 399* (×3). Those marked * are infrared-active. With the field that a long polar wave brings, the highest frequency in any direction is 719 cm⁻¹."]}, "run_times": {"this_calculation": ["Our DFT code, r²SCAN DFPT Γ-point phonons, permittivity and Born charges with their ground state (2 atoms, 8×8×8 k-mesh, 8×8×8 k-mesh for the field's response in a reduced basis, 12×12×12 k-mesh for the sum of the electric susceptibility): 12 s on 4 vCPUs (Intel Xeon)."]}}